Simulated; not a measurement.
{"formula": "KCo2As2", "space_group": "I4/mmm", "property": "orbital make-up of the electronic states", "method": {"name": "r²SCAN, with Löwdin's projections of the states", "program": "our DFT code", "known_error": "In our tests on 61 crystals, our DFT code and VASP agreed within 0.05 eV on a centre and 1 point on a share nine times in ten, but another choice of orbitals often changes a share by 10 to 60% of itself, and typically moves a centre by 0.1 eV, or by 0.3 for an early metal's d and 0.7 for a metal's p."}, "notes": ["Our DFT code projects the states on free atoms' orbitals, made orthogonal by Löwdin's method, and our own script averages over energy, so counts and shares are approximate.", "A shell's centre is the mean energy of the middle 80% of its filled states, over all its element's atoms, and its marks are the means around their 10% and 90% points. Its count includes its share of the bonds, so a formally empty shell has one too.", "Energies are from the Fermi level, and states are counted down to −12 eV, or −17 for K 3p, As 4s and As 4p. A shell may have gaps between its marks, so its centre is a mean and needn't be a level. Weight in a distant band can pull a mark far out, and the centre too.", "Densities of states are of both spins, and are converged to about 5%, except beside narrow peaks and in dips. Those at the Fermi level are averaged over about 0.1 eV, so beside a steep edge they take in its tail.", "The empty d shell of K isn't projected on, though those of Ca, Sr and Ba are. So the other atoms' figures take in part of that weight, and can read up to about a fifth higher than they would beside one of those three.", "The rest of the states lies in shells that aren't named, such as most elements' outer s, or in no orbital, as between the atoms. Most metals' empty p shells aren't projected on, so their neighbours' counts and shares take in part of that weight."], "values": {"filled_shells": {"K 3p": {"electrons_per_atom": 6.0, "centre_eV": -15.23, "lower_mark_eV": -15.4, "upper_mark_eV": -15.1}, "Co 3d": {"electrons_per_atom": 8.0, "centre_eV": -2.24, "lower_mark_eV": -4.3, "upper_mark_eV": -1.1}, "As 4s": {"electrons_per_atom": 1.7, "centre_eV": -11.81, "lower_mark_eV": -12.7, "upper_mark_eV": -7.8}, "As 4p": {"electrons_per_atom": 3.8, "centre_eV": -3.97, "lower_mark_eV": -5.5, "upper_mark_eV": -1.7}}, "states_at_the_fermi_level_per_eV_per_atom": 0.36, "mean_states_per_eV_per_atom_in_ranges_from_the_fermi_level": {"−1.5 to 0 eV": 0.77, "−0.3 to 0 eV": 0.27, "0 to 0.3 eV": 0.74, "0 to 1.5 eV": 0.73}, "shares_at_the_fermi_level_percent": {"Co 3d": 57, "As 4p": 34, "As 4s": 1, "the rest": 8}, "states_at_the_fermi_level_per_eV_per_atom_of_its_element": {"Co 3d": 0.51, "As 4s": 0.006, "As 4p": 0.31}}, "structure": {"cell": {"a": 3.741, "c": 13.666}, "sites": [["K", "2a", 0, 0, 0], ["Co", "4d", 0, 0.5, 0.25], ["As", "4e", 0, 0, 0.3462]], "relaxed_in": "r²SCAN", "starting_structure": "a calculated one from the Materials Project"}, "ground_state": {"method": "r²SCAN", "program": "our DFT code", "energy_above_hull_meV_per_atom": 0, "magnetic_order": "none"}, "notes_on_the_results": {"notes": ["Within 1.5 eV of the Fermi level the density of states, per eV and atom and averaged over about 0.1 eV, is highest (2.54) at the lower end of that range. Within 1.5 eV of the Fermi level it is lowest (0.21) at −0.35 eV."]}, "run_times": {"this_property": ["Our DFT code, r²SCAN single point with density of states (5 atoms, 10×10×10 k-mesh, 18×18×18 k-mesh for the density of states): 11 s on 16 vCPUs (AMD EPYC)."]}}